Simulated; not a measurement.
{"formula": "La4Ni3O10", "space_group": "Cmce", "property": "sound speeds, the Debye temperature, and rough estimates of the thermal conductivity", "method": {"name": "Christoffel's equation for sound, starting from the crystal as relaxed in PBE", "program": "dft", "in_general": "The elastic constants, from strained cells in the ground state's own method, give the speeds and the Debye temperature. Cahill's model gives the conductivity of a glass, and Slack's formula a rough one for the crystal, with no scattering calculated and the anharmonicity guessed from Poisson's ratio. In our test on 51 measured crystals, with r²SCAN's elastic constants, Slack's was typically off by a factor of 2.6, either way. The ground state's own program gives the stresses. Our own scripts fit the elastic constants to them, and apply the published formulas.", "caveats": ["The ground state's runs didn't search the filling of the open d or f shell, so a state of lower energy, perhaps with a gap, may have been missed."]}, "structure": {"cell": {"a": 5.412, "b": 28.109, "c": 5.534}, "sites": [["La", "8f", 0, 0.0677, 0.4965], ["La", "8f", 0, 0.1989, 0.4862], ["Ni", "4a", 0, 0, 0], ["Ni", "8f", 0, 0.1384, 0.9958], ["O", "8e", 0.25, 0.0106, 0.25], ["O", "8e", 0.25, 0.1319, 0.25], ["O", "8e", 0.25, 0.352, 0.25], ["O", "8f", 0, 0.0689, 0.934], ["O", "8f", 0, 0.2168, 0.047]], "relaxed_in": "PBE", "starting_structure": "a measured one from the Crystallography Open Database"}, "values": {"longitudinal_sound_speed_of_a_polycrystal_in_km/s": null, "shear_sound_speed_of_a_polycrystal_in_km/s": null, "Debye_mean_of_the_sound_speeds_in_km/s": null, "highest_sound_speed_in_any_direction_in_km/s": null, "lowest_sound_speed_in_any_direction_in_km/s": null, "acoustic_impedance_of_a_polycrystal_in_MRayl": null, "Debye_temperature_from_the_elastic_constants_in_K": null, "least_lattice_thermal_conductivity_at_300_K_by_Cahill's_model_in_W/(m_K)": null, "lattice_thermal_conductivity_at_300_K_by_Slack's_formula_in_W/(m_K)": null}, "notes_on_the_results": {"notes": ["Sound, from the elastic constants by the DFT code's PBE: not settled. A strained cell lies 1.6 meV per atom lower than it would if its stress were linear in the strain, so the stresses give no reliable elastic constants. That can happen where a strain lets an open shell's orbitals or spins settle into another state, or where the crystal is near an instability."]}, "run_times": {"this_calculation": ["PBE relaxation in a fixed cell for the elastic constants, 9 runs (68 atoms, 256 k-points, spin-polarised): from 30 min (9 steps) to 3.1 h (13 steps) on 32 vCPUs, summing to 16 h.", "PBE single point for the elastic constants (68 atoms, 256 k-points, spin-polarised): 8.4 min on 32 vCPUs (AMD EPYC).", "Together these used 505 vCPU-hours."]}}